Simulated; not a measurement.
{"formula": "YbZnIn", "space_group": "P6_3/mmc", "property": "electron–phonon coupling and superconductivity", "method": {"name": "An attempt at harmonic phonons and their coupling to the electrons by linear response in r²SCAN, without spin–orbit coupling", "program": "dft", "known_error": "In our tests, several metals that have been made had an imaginary phonon in PBEsol, and of the 48 that didn't, three had one in r²SCAN."}, "notes": ["The remaining notes are on the crystal's structure and ground state.", "A real form can lie above another if it is made at high pressure or temperature. DFT can also misrank two forms, as r²SCAN puts rutile above anatase, and hcp Co above bcc.", "r²SCAN binds trivalent Yb too weakly, by about 0.6 eV for each Yb atom beyond its usual error, and divalent YbCl₂ by 0.4, in our tests against measurement. It also puts Yb's filled 4f levels too high, which narrows the gap of a compound of divalent Yb or closes it."], "caution": "The crystal's structure or ground state is in some doubt; see the notes after the results.", "values": {"electron_phonon_coupling_lambda": null, "superconducting_temperature_K": null}, "structure": {"cell": {"a": 4.691, "c": 7.139}, "sites": [["Yb", "2a", 0, 0, 0], ["Zn", "2c", "1/3", "2/3", 0.25], ["In", "2d", "1/3", "2/3", 0.75]], "relaxed_in": "r²SCAN", "starting_structure": "a calculated one from the Materials Project"}, "ground_state": {"method": "r²SCAN", "program": "dft", "energy_above_hull_meV_per_atom": 13, "magnetic_order": "none"}, "notes_on_the_results": {"notes": ["No value is given. In r²SCAN it has an imaginary harmonic phonon, of 5.2i meV at q = (0.33, 0.33, 0) in the reciprocal axes of the cell that is given. The crystal may distort, or be held by its atoms' own motion, or the functional may be wrong. Over the two modes of that frequency, Zn has 64% of the atoms' mean square displacement and In 33%. That displacement is 97% along c. Of the mean square motion between Zn and its nearest neighbours (In), nearly all is across the bonds. For the linear response, the crystal was first relaxed again in r²SCAN, where its volume is 0.1% smaller. r²SCAN treats the f electrons of Yb as ordinary band electrons, which is wrong where they are nearly localised. Spin–orbit coupling is left out, which may matter with Yb.", "The remaining notes are on the crystal's structure and ground state.", "The crystal lies 13 meV per atom above another structure of this formula, one from OQMD in space group Pnma.", "Spin–orbit coupling takes the ground state's density of states at the Fermi level from 0.68 to 1.12 per eV per atom. So large a change may come from a sharp peak, and is then unreliable."]}, "run_times": {"this_property": ["r²SCAN single point, 2 runs (6 atoms): 6 s (100 k-points) and 11 s (847 k-points) on 4 vCPUs.", "r²SCAN relaxation (6 atoms, 384 k-points, 4 steps): 12 s on 4 vCPUs (AMD EPYC).", "r²SCAN DFPT electron–phonon coupling with its ground state, Boltzmann resistivity and Eliashberg equations, stopped early after an imaginary phonon (6 atoms, 144 k-points, 18-point q-mesh): 4.7 min on 16 vCPUs (AMD EPYC).", "Together these used 77 vCPU-minutes."]}}